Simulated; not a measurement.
{"title": "Diffusion of Al through ZrN, by N vacancies", "series": ["Al in conducting nitrides, on a non-metal's site", "Guests in ZrN, on the N site"], "method": "Plane-wave PAW DFT in our DFT code, in a neutral periodic cell of the ideal crystal, of fixed size, at 0 K, with no zero-point energy or spin–orbit coupling. The learned potential PET-OMat-S 1.0 proposed starting structures, and gives none of the values. r²SCAN relaxed them with quicker settings: a 2×2×2 k-mesh, a smearing of 0.2 eV, coarser grids, larger cores for a host's late metals, and plane waves that fade out around 390 eV. r²SCAN's energies are single points at those structures, on a 6×6×6 mesh (interpolated from a coarser one) with that cutoff at 510 eV and a search for lower electronic and magnetic states, and are extrapolated from a smearing of 0.1 eV to none. PBEsol, RPBE and optB86b-vdW gave single points on the coarse mesh, with spin only where r²SCAN has moments and with those structures stretched to each one's own lattice, and take r²SCAN's correction for the mesh. HSE06 did likewise at r²SCAN's lattice, for r²SCAN's lowest form and highest saddle alone, though a hybrid on so coarse a mesh is unreliable in a conductor.", "search": "The potential found 5 forms and tried 48 paths between them. r²SCAN then made 6 relaxations, screened the saddles that could matter by single points, and made 2 climbing-image elastic bands, from bent starts. No saddle's vibrations were calculated. The search allows one vacancy, within 5.9 Å of the guest, and at most one host atom on a wrong site, so it leaves out clusters of vacancies. This is diffusion through the perfect lattice, while in a real film grain boundaries are often much faster.", "definitions": "The migration barrier is the highest saddle of the lowest path found on which the guest can travel without end, over the defect's lowest form. The pair has to travel as a whole, so the vacancy must also get round the guest, or leave it and come back. A binding energy is positive where the two attract. The activation energies are the highest saddle over the lone guest on its site, with and without the cost of making the vacancy, and hold at low temperature while few guests are paired. But where a vacancy costs less than the binding energy, most guests on these sites are paired in equilibrium, so the one with equilibrium vacancies counts from the pair, and equals the migration barrier. Clusters aren't allowed for. A guest that prefers another sort of site has to pay that difference too. A removed host atom goes to a reservoir at either of two limits. Each is where the host meets that pure element (hexagonal close-packed Zr; N₂ gas) or, if that comes first, where the other element's vacancies cost nothing. Each method has its own limits, which are named as in r²SCAN. These are outer bounds, which ignore antisites, the host's other compounds and any that the guest would form. A relaxation volume is by how much the defect would swell a free crystal, and directions are on the conventional cell's three axes.", "known_errors": "Against measurements, the main method's activation energies with equilibrium vacancies, taken at a pure element's chemical potential or midway between the two and not at these records' narrower limits, were 51% off on average (2.25 eV, and at worst 101% too high, for Mo in MoSi₂) for 10 cases in TiC, ZrC, NbC, NiAl, MoSi₂, TiSi₂, CoSi₂ and TiN, and 9 were too high. That misses our mark for the values. The other functionals erred alike. The cell's size and the search's limits explain a part. The rest, which wasn't tested, is probably that real samples are off stoichiometry, and diffuse by clusters of defects or along boundaries. So diffusion in a real film may be many decades faster. The barrier wasn't checked apart from the other terms. In tests, a final mesh 1.6 times as dense moved 9 barriers by 0.01 eV on average (0.4% of their size, and 0.03 eV at most), and 21 vacancies' formation energies by 0.03 eV on average (1.4% of their size, and 0.13 eV at most). Cells of twice the size moved 14 barriers by 0.09 eV on average (3.0% of their size, and 0.39 eV at most), and 12 vacancies' formation energies by 0.07 eV on average (2.3% of their size, and 0.29 eV at most). VASP in our DFT code's place moved 7 barriers by 0.01 eV on average (0.3% of their size, and 0.02 eV at most), and 4 vacancies' formation energies by 0.01 eV on average (0.3% of their size, and 0.02 eV at most). The search can miss a lower path or form. Of 53 routes that a test searched again, twice as hard and with other potentials, 4 ended with a saddle or a resting form over 0.1 eV lower, and 2 with one that much higher, by up to 23% of the barrier. Binding energies are less sure in proportion. The denser mesh moved 7 of them by 0.03 eV on average (9% of their size, and 0.06 eV at most), and the larger cells moved 10 by 0.04 eV (10%, and 0.14 eV at most).", "host": {"name": "ZrN", "structure": "rock salt", "space_group": "Fm-3m (225)", "r²SCAN lattice constants, Å": [4.586, 4.586, 4.586], "r²SCAN bulk modulus, GPa": 262, "supercell": "128 sites, at least 12.97 Å from their images", "formation energy, eV per atom": {"r²SCAN": -1.94, "PBEsol": -1.94, "RPBE": -1.54, "optB86b-vdW": -1.95}, "r²SCAN mean Bader charges, e": {"Zr": 1.98, "N": -1.98}, "r²SCAN chemical potentials, in eV from the pure elements'": {"Zr-rich (where N vacancies cost nothing)": {"Zr": -0.4, "N": -3.48}, "N-rich (where Zr vacancies cost nothing)": {"Zr": -2.62, "N": -1.26}}}, "values": {"migration barrier, eV": {"r²SCAN": 2.56, "PBEsol": 2.56, "RPBE": 2.43, "optB86b-vdW": 2.56, "HSE06": 2.45}, "vacancy's formation energy, eV": {"against pure N": {"r²SCAN": 3.48, "PBEsol": 3.4, "RPBE": 2.63, "optB86b-vdW": 3.5}, "Zr-rich (where N vacancies cost nothing)": {"r²SCAN": 0.0, "PBEsol": 0.0, "RPBE": 0.0, "optB86b-vdW": 0.0}, "N-rich (where Zr vacancies cost nothing)": {"r²SCAN": 2.22, "PBEsol": 2.97, "RPBE": 1.97, "optB86b-vdW": 2.82}}, "activation energy with equilibrium vacancies, eV": {"Zr-rich (where N vacancies cost nothing)": {"r²SCAN": 2.56, "PBEsol": 2.56, "RPBE": 2.43, "optB86b-vdW": 2.56}, "N-rich (where Zr vacancies cost nothing)": {"r²SCAN": 4.54, "PBEsol": 5.29, "RPBE": 4.18, "optB86b-vdW": 5.14}}, "binding energy of the lowest pair, eV": {"r²SCAN": 0.24, "PBEsol": 0.24, "RPBE": 0.22, "optB86b-vdW": 0.24}, "activation energy at a fixed concentration of vacancies, eV": {"r²SCAN": 2.32, "PBEsol": 2.32, "RPBE": 2.21, "optB86b-vdW": 2.32}, "r²SCAN binding energy of a pair 5.62 Å apart, partly with the quicker settings, eV": 0.01, "the path's highest hop that moves the guest": {"in which": "the guest moves 3.04 Å", "its top over the lowest pair, eV": {"r²SCAN": 2.53, "PBEsol": 2.56, "RPBE": 2.43, "optB86b-vdW": 2.56}}, "directions": "That barrier is for travel in all three dimensions.", "agreement": "r²SCAN, PBEsol, RPBE and optB86b-vdW put the migration barrier from 2.43 to 2.56 eV, a spread of 5% of r²SCAN's value."}, "rates": {"about": "Each is log₁₀ of a rate in s⁻¹, as ν exp(−E/kT) with that functional's energy. ν is 15 THz, the frequency in a sine-shaped well of the limiting hop's r²SCAN height, length and mass. That leaves out the entropy and the number of equivalent hops, which can add two or more decades, and an error of 0.1 eV is 0.75 decades at 400 °C.", "one pair's passages over the highest saddle": {"100 °C": {"r²SCAN": -21.4, "PBEsol": -21.4, "RPBE": -19.6, "optB86b-vdW": -21.4}, "400 °C": {"r²SCAN": -6.0, "PBEsol": -6.0, "RPBE": -5.0, "optB86b-vdW": -6.0}, "800 °C": {"r²SCAN": 1.2, "PBEsol": 1.2, "RPBE": 1.8, "optB86b-vdW": 1.1}}}, "the lowest form, in r²SCAN": {"form": "The guest is on a site of N, 0.03 Å from its centre. Empty site: N (4.6 Å from the guest).", "guest's nearest atoms' distances, Å": {"Zr": [2.43, 2.45, 2.45, 2.45, 2.46, 2.46]}, "guest's Bader charge, e": -0.73, "guest's Bader volume, Å³": 15.8, "guest's moment, μB": 0.0, "relaxation volume, Å³": 14.7, "atoms around the guest (x y z from it, Å)": "Zr 2.42 0.00 0.00; Zr -0.02 2.45 0.00; Zr -0.02 0.00 2.45; Zr -0.02 0.00 -2.45; Zr -0.02 -2.46 0.00; Zr -2.46 0.00 0.00; N 2.30 0.00 -2.33; N 2.30 -2.33 0.00; N 2.30 2.34 0.00; N 2.30 0.00 2.34; N -0.02 -2.33 -2.33; N -0.03 2.34 -2.34; N -0.03 -2.34 2.34; N -0.03 2.34 2.34; N -2.36 2.34 0.00; N -2.36 0.00 -2.34; N -2.36 0.00 2.34; N -2.36 -2.34 0.01"}, "the highest saddle, in r²SCAN": {"on a hop in which": "an atom of N moves 2.02 Å", "that atom's nearest atoms' distances, Å": {"Al": [1.87], "Zr": [2.05, 2.11, 2.12]}, "guest's nearest atoms' distances, Å": {"N": [1.87]}, "guest's Bader charge, e": -0.31, "guest's Bader volume, Å³": 14.3, "guest's moment, μB": 0.0, "relaxation volume, Å³": 20.3, "atoms around the guest (x y z from it, Å)": "N 1.25 -0.50 -1.31; Zr -0.35 0.08 -2.44; Zr -0.10 -2.46 0.25; Zr 2.45 -0.01 0.36; Zr -0.19 2.48 0.21; Zr -2.51 -0.01 0.17; Zr -0.13 0.00 2.54; N 2.19 2.32 0.19; N -0.17 2.35 -2.17; N 2.26 -2.40 0.27; N -2.55 0.04 -2.18; N 2.22 0.01 2.57; N -2.47 -2.33 0.18; N -2.47 2.34 0.17; N -0.12 2.34 2.51; N -0.12 -2.33 2.51; N -2.45 0.01 2.49"}, "path": {"about": "Energies here are r²SCAN's with the quicker settings, over form A, which is the lowest with the final ones. These hops can be repeated without end, and each round advances the guest by 1.62 Å along [1 0 1] on average.", "forms": {"A": {"energy, eV": 0.0, "form": "The guest is on a site of N, 0.03 Å from its centre. Empty site: N (4.6 Å from the guest)."}, "B": {"energy, eV": 0.03, "form": "The guest is on a site of N, 0.1 Å from its centre. Empty site: N (3.1 Å from the guest)."}, "C": {"energy, eV": 2.1, "form": "The guest is on a site of N, 0.08 Å from its centre. Empty or shared sites: N (3.2 Å from the guest), N (3.2 Å from the guest). An atom of N lies off the sites, 1.82 Å from the guest."}}, "hops": [{"from": "B", "to": "C", "in which": "an atom of N moves 2.02 Å", "top, eV": 2.61}, {"from": "C", "to": "B", "in which": "an atom of N moves 2.02 Å", "top, eV": 2.61}, {"from": "B", "to": "B", "in which": "the guest moves 3.04 Å", "top, eV": 2.62}]}, "run_times": ["r²SCAN relaxation of the perfect supercell, in our DFT code (128 atoms): 57 s on 16 vCPUs (AMD EPYC).", "r²SCAN single points at the full cutoff, on the fine mesh with a search for lower electronic states, and on the coarse mesh, in our DFT code, 7 runs (127 to 128 atoms): 750 to 2,667 s each on 16 vCPUs (AMD EPYC, Intel Xeon).", "single points in PBEsol, RPBE, optB86b-vdW, in our DFT code, 4 runs (127 to 128 atoms): 121 to 534 s each on 8 vCPUs (AMD EPYC).", "relaxations of a reference crystal or molecule in each functional, in our DFT code, 8 runs (1 to 2 atoms): 6 to 23 s each on 8 vCPUs (AMD EPYC, Intel Xeon).", "a search for forms and paths with the learned potential PET-OMat-S 1.0, which only proposes structures (127 atoms): 464 s on 8 vCPUs (Intel Xeon).", "a stretch of the search for the lowest path, which is many r²SCAN relaxations and elastic bands, in our DFT code (127 atoms): 621 s on 16 vCPUs (AMD EPYC).", "single points in HSE06, in our DFT code (127 atoms): 48 s on one H200.", "a search for single sites' forms with the learned potential PET-OMat-S 1.0, which only proposes structures, 2 runs (127 to 128 atoms): 64 to 353 s each on 4 vCPUs (AMD EPYC).", "r²SCAN relaxations of one site, in our DFT code, 2 runs (127 to 128 atoms): 57 to 65 s each on 8 vCPUs (AMD EPYC)."]}